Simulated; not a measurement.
{"formula": "Co7Ni", "space_group": "Fm-3m", "property": "orbital make-up of the electronic states", "method": {"name": "r²SCAN, with Löwdin's projections of the states", "program": "our DFT code", "known_error": "In our tests on 61 crystals, our DFT code and VASP agreed within 0.05 eV on a centre and 1 point on a share nine times in ten, but another choice of orbitals often changes a share by 10 to 60% of itself, and typically moves a centre by 0.1 eV, or by 0.3 for an early metal's d and 0.7 for a metal's p."}, "notes": ["Our DFT code projects the states on free atoms' orbitals, made orthogonal by Löwdin's method, and our own script averages over energy, so counts and shares are approximate.", "A shell's centre is the mean energy of the middle 80% of its filled states, over all its element's atoms, and its marks are the means around their 10% and 90% points. Its count includes its share of the bonds, so a formally empty shell has one too.", "Energies are from the Fermi level, and states are counted down to −12 eV. A shell may have gaps between its marks, so its centre is a mean and needn't be a level. Weight in a distant band can pull a mark far out, and the centre too.", "Densities of states are of both spins, and are converged to about 5%, except beside narrow peaks and in dips. Those at the Fermi level are averaged over about 0.1 eV, so beside a steep edge they take in its tail.", "The rest of the states lies in shells that aren't named, such as most elements' outer s, or in no orbital, as between the atoms. Most metals' empty p shells aren't projected on, so their neighbours' counts and shares take in part of that weight.", "The remaining notes are on the crystal's structure and ground state.", "r²SCAN puts the magnetic metals Cr, Fe and Co too low in energy beside many of their compounds, so one that has been made can seem unstable, most of all where that element is among its competing phases.", "r²SCAN can give a metal moments that are too large, or that the real one lacks, and can choose the wrong order."], "structure": {"cell": {"a": 7.009}, "sites": [["Co", "4a", 0, 0, 0], ["Co", "24d", 0, 0.25, 0.25], ["Ni", "4b", 0.5, 0.5, 0.5]], "relaxed_in": "r²SCAN", "starting_structure": "a calculated one from the Alexandria database"}, "values": {"filled_shells": {"Co 3d": {"electrons_per_atom": 7.7, "centre_eV": -3.01, "lower_mark_eV": -5.1, "upper_mark_eV": -1.1}, "Ni 3d": {"electrons_per_atom": 8.8, "centre_eV": -2.44, "lower_mark_eV": -4.5, "upper_mark_eV": -1.0}}, "states_at_the_fermi_level_per_eV_per_atom": 0.77, "mean_states_per_eV_per_atom_in_ranges_from_the_fermi_level": {"−1.5 to 0 eV": 0.98, "−0.3 to 0 eV": 0.71, "0 to 0.3 eV": 0.96, "0 to 1.5 eV": 1.18}, "shares_at_the_fermi_level_percent": {"Co 3d": 79, "Ni 3d": 9, "the rest": 12}, "states_at_the_fermi_level_per_eV_per_atom_of_its_element": {"Co 3d": 0.7, "Ni 3d": 0.56}}, "ground_state": {"method": "r²SCAN", "program": "our DFT code", "energy_above_hull_meV_per_atom": 17, "magnetic_order": "ferromagnetic"}, "notes_on_the_results": {"notes": ["Within 1.5 eV of the Fermi level the density of states, per eV and atom and averaged over about 0.1 eV, is highest (1.96) at the lower end of that range. Within 1.5 eV of the Fermi level it is lowest (0.61) at the upper end of that range."]}, "run_times": {"this_property": ["Our DFT code, r²SCAN single point with density of states (8 atoms, 9×9×9 k-mesh, 16×16×16 k-mesh for the density of states, spin-polarised): 18 s on 16 vCPUs (AMD EPYC)."]}}